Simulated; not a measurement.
{"formula": "Ca5MnPb3", "space_group": "P6_3/mcm", "property": "magnetic ground state among collinear orders", "method": {"name": "r²SCAN", "program": "dft", "known_error": "On metals of V to Ni other than oxides and halides in our tests, it told rightly whether a magnet has a net moment or is an antiferromagnet in 82 of 96, made strong magnets' net moments 14% too large on average, and gave moments to 13 of 22 that have no magnetic order. Its competing phases and elements may have used any of our builds. Put on one zero, their energies agreed within 0.13 meV per atom in nine of ten, but about one magnetic run in fifty ended in another state."}, "notes": ["The moments are spins alone, and a site's is that within a sphere whose radius is about 0.4 of its atom's shortest bond.", "The values with spin–orbit coupling rest on a further run, with no atom moved and the spins started along c. All the others leave it out.", "Plain r²SCAN's moments in the antiferromagnetic metals that we tested were about right where the measured ones are large, but 1 to 2 μB too high where those are about 2 μB or less. Plain r²SCAN also gives moments, small or large, to many metals that have no magnetic order."], "caution": "Some of these results are doubtful; see the notes after them.", "structure": {"cell": {"a": 9.403, "c": 6.919}, "sites": [["Ca", "4d", "1/3", "2/3", 0], ["Ca", "6g", 0.3001, 0, 0.25], ["Mn", "2b", 0, 0, 0], ["Pb", "6g", 0.6441, 0, 0.25]], "relaxed_in": "r²SCAN", "starting_structure": "a calculated one from the Materials Project"}, "values": {"magnetic_order": "antiferromagnetic", "kind_of_order_is_decided_in_this_method": true, "net_moment_μB_per_formula_unit": 0.0, "site_moments_μB": {"Mn": [4.74, -4.74]}, "with_spin_orbit": {"sizes_of_spin_moments_μB": {"Mn": 4.74}}, "without_it_on_the_same_k_points": {"sizes_of_spin_moments_μB": {"Mn": 4.74}}, "list_of_orders": [{"order": "the ground state's order (spins opposed in all of the Mn–Mn pairs at 3.46 Å and none at 9.40 Å)", "energy_meV_per_magnetic_atom": -35}, {"order": "spins opposed in all of the Mn–Mn pairs at 3.46 Å and 2/3 at 9.40 Å", "energy_meV_per_magnetic_atom": -32}, {"order": "spins opposed in half of the Mn–Mn pairs at 3.46 Å and 2/3 at 9.40 Å", "energy_meV_per_magnetic_atom": -18.7}, {"order": "spins opposed in half of the Mn–Mn pairs at 3.46 Å and none at 9.40 Å", "energy_meV_per_magnetic_atom": -9.9}, {"order": "parallel spins", "energy_meV_per_magnetic_atom": 0}]}, "ground_state": {"method": "r²SCAN", "program": "dft", "energy_above_hull_meV_per_atom": 125}, "notes_on_the_results": {"notes": ["By their coarse meshes of k-points, the list's energies can be several meV off.", "Spins are opposed in all of the Mn–Mn pairs at 3.46 Å. The spins form alternating (001) layers, 3.5 Å apart.", "This is the lowest state found from six collinear starts. The list's distances and energies, per Mn, are from rougher runs with fewer k-points, on the structure relaxed from parallel spins. With the full k-points, and relaxed only where that promised a gain, this state lies 36 meV per Mn below parallel spins. Relaxing this order promised next to no gain, so its structure is the one to which the parallel start relaxed. The list leaves out further states, from +5.5 up."]}}